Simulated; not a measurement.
{"material": "amorphous Sn₀.₈Si₀.₂O₂ on GaN", "family": "amorphous insulators on GaN and silicon carbide", "design": {"channel": "GaN", "host": "Sn", "guest": "Si", "share": 0.2, "nitrogen": 0}, "what": "one cell of amorphous Sn₀.₈Si₀.₂O₂", "formula": "Sn28O70Si7", "method": "Quenched from the melt with the learned potential PET-MAD, which also gave the vibrations, and relaxed with its cell in r²SCAN (our DFT code). The gap with vibrations is from one snapshot, so its difference from the gap at rest is noisy. A gap is at Γ. It passes over one filled level for every 20 anions, and up to as many empty ones that are spread over fewer than ten atoms. The optical permittivity is from r²SCAN in VASP.", "check_against_measurements": {"summary": "Barriers for holes were compared with 18 photoemission values from three groups, mostly of simple oxides on GaN. A change of insulator within one group's values was 0.63 eV off, against 1.03 eV for predicting no change, but among the metal oxides alone it was hardly better than predicting no change. Barriers for electrons failed the same check (1.6 eV off, no better than no change), and oxynitrides, the interface's own dipole and the other properties are unchecked.", "properties": {"barrier for holes": {"bar": "missed, with an error in a change of 0.63 eV, where 0.5 was allowed and predicting no change gives 1.03", "least_change_taken_as_resolved": "0.65 eV"}}, "failed": {"barrier for electrons": "an error in a change of 1.63 eV, against a bar of 0.50 and 1.60 for predicting no change"}}, "known_limit": "Against 12 measured cases on GaN and SiC, ten of this method's conduction edges were within about 0.8 eV, as often high as low. MgO's was about 3 eV too low, and that of an oxide of Al and Ti 1.5 eV too high. So a change in the barrier for electrons between insulators was no better than predicting none.", "caveats": ["By our own rule, a cell is partly crystallised if its cations' strongest Bragg peak is over half a perfect crystal's. Glassy ones have 0.15 to 0.4 of it, and some lie between.", "The hybrid's gaps of these glasses can miss those of real films by about 2 eV either way. Silica's is 9.9 eV against a measured 8.9 (Afanas'ev and Stesmans, 2000), and MgO's barriers on GaN are 2.3 eV for holes and 0.1 for electrons, against a measured 1.2 and 2.8 (Supardan and colleagues, 2019)."], "quench_ps": 14.7, "partly_crystallised": false, "density_g_cm3": 5.192, "optical_permittivity_zz": 3.39, "gap_ev": {"r2scan": 2.036, "hse06": 3.086, "dielectric_dependent_pbe0": 4.259, "dielectric_dependent_pbe0_with_vibrations": 3.984}, "cations": {"Si": {"anions_around": 4.0, "median_bond_angstrom": 1.629}, "Sn": {"anions_around": 5.571, "median_bond_angstrom": 2.048}}, "largest_force_left_ev_angstrom": 0.041, "structure_from_learned_potential": {"lattice_angstrom": [[11.498, 0.0, 0.0], [0.0, 11.498, 0.0], [0.0, 0.0, 11.498]], "sites_fractional": [["O", 0.534, 0.2502, 0.2444], ["O", 0.7883, 0.3144, 0.4318], ["O", 0.9841, 0.5766, 0.1765], ["O", 0.5011, 0.2552, 0.4849], ["O", 0.8054, 0.3552, 0.1702], ["O", 0.8923, 0.9188, 0.667], ["Sn", 0.5546, 0.9031, 0.3025], ["Sn", 0.9279, 0.2134, 0.5], ["Sn", 0.4061, 0.749, 0.912], ["Sn", 0.4532, 0.0002, 0.559], ["Sn", 0.3014, 0.3734, 0.8021], ["Si", 0.4672, 0.2067, 0.3571], ["Sn", 0.9161, 0.751, 0.5934], ["O", 0.7188, 0.1338, 0.3012], ["O", 0.9731, 0.0495, 0.1509], ["O", 0.0253, 0.6308, 0.9473], ["Sn", 0.8676, 0.4656, 0.4796], ["O", 0.5489, 0.7008, 0.7302], ["O", 0.2038, 0.2383, 0.7706], ["Sn", 0.6929, 0.3031, 0.2837], ["O", 0.2584, 0.052, 0.1488], ["O", 0.2394, 0.4879, 0.3853], ["Sn", 0.272, 0.0429, 0.318], ["Si", 0.0898, 0.82, 0.3969], ["O", 0.0615, 0.7303, 0.7081], ["O", 0.7092, 0.8522, 0.8123], ["O", 0.0308, 0.795, 0.1071], ["O", 0.7653, 0.6299, 0.8027], ["O", 0.0079, 0.348, 0.4111], ["O", 0.5994, 0.7456, 0.263], ["Sn", 0.5521, 0.5917, 0.3101], ["Sn", 0.6331, 0.8943, 0.9728], ["O", 0.0493, 0.1272, 0.5924], ["Sn", 0.5036, 0.1598, 0.8255], ["O", 0.7787, 0.8913, 0.0611], ["O", 0.7859, 0.1001, 0.5324], ["O", 0.9566, 0.7925, 0.4294], ["O", 0.389, 0.5821, 0.9411], ["Sn", 0.459, 0.7263, 0.5831], ["O", 0.4838, 0.0613, 0.3774], ["O", 0.289, 0.0468, 0.4946], ["O", 0.3975, 0.6082, 0.2181], ["O", 0.5076, 0.5911, 0.4856], ["Sn", 0.7758, 0.3165, 0.7284], ["O", 0.3226, 0.8219, 0.056], ["O", 0.1743, 0.9919, 0.7176], ["O", 0.3796, 0.8672, 0.6602], ["Si", 0.0495, 0.6571, 0.0847], ["O", 0.2928, 0.6663, 0.5884], ["O", 0.1734, 0.3677, 0.1805], ["Si", 0.7706, 0.0504, 0.3979], ["O", 0.181, 0.4838, 0.709], ["O", 0.642, 0.0543, 0.881], ["Sn", 0.7315, 0.0265, 0.7177], ["O", 0.22, 0.3046, 0.525], ["O", 0.6032, 0.9685, 0.6294], ["O", 0.744, 0.7404, 0.6103], ["O", 0.3629, 0.8875, 0.2849], ["O", 0.1529, 0.8577, 0.5139], ["O", 0.0191, 0.9701, 0.8994], ["Sn", 0.3837, 0.9937, 0.0504], ["O", 0.4904, 0.85, 0.466], ["O", 0.8435, 0.4154, 0.8489], ["O", 0.9473, 0.5813, 0.5721], ["O", 0.4313, 0.4116, 0.0873], ["O", 0.6375, 0.4707, 0.9087], ["Sn", 0.5355, 0.5365, 0.0254], ["Sn", 0.1349, 0.605, 0.8243], ["Sn", 0.2109, 0.8236, 0.6686], ["Sn", 0.5445, 0.4147, 0.542], ["O", 0.398, 0.1337, 0.9568], ["O", 0.1615, 0.7264, 0.3223], ["Si", 0.0217, 0.0554, 0.2786], ["Sn", 0.2557, 0.4938, 0.5513], ["O", 0.3977, 0.4391, 0.6378], ["Sn", 0.1758, 0.3276, 0.3474], ["O", 0.4605, 0.3275, 0.8327], ["Sn", 0.8203, 0.5257, 0.1781], ["O", 0.8097, 0.5824, 0.0166], ["O", 0.3283, 0.2158, 0.3286], ["O", 0.1019, 0.9412, 0.3146], ["Si", 0.7672, 0.5248, 0.8974], ["O", 0.2054, 0.4577, 0.925], ["O", 0.6453, 0.2039, 0.7179], ["Sn", 0.9414, 0.9237, 0.0393], ["O", 0.2543, 0.7369, 0.8216], ["O", 0.6934, 0.4373, 0.6215], ["O", 0.5424, 0.9561, 0.1266], ["O", 0.1919, 0.6298, 0.1051], ["O", 0.5922, 0.4322, 0.3714], ["O", 0.5671, 0.7221, 0.9863], ["Sn", 0.2275, 0.1545, 0.624], ["O", 0.9073, 0.3396, 0.6189], ["O", 0.403, 0.1199, 0.6795], ["O", 0.7972, 0.5554, 0.3487], ["Sn", 0.2901, 0.7436, 0.211], ["Sn", 0.2737, 0.4703, 0.092], ["Si", 0.6901, 0.7297, 0.7397], ["O", 0.7104, 0.9277, 0.3811], ["O", 0.1165, 0.1528, 0.3187], ["O", 0.4624, 0.9122, 0.9022], ["O", 0.8625, 0.1365, 0.7631], ["O", 0.6359, 0.5316, 0.1676], ["O", 0.9182, 0.067, 0.3752], ["Sn", 0.0047, 0.0308, 0.7406]]}, "structure_after_r2scan": {"lattice_angstrom": [[11.53, 0.178, -0.241], [0.178, 11.147, 0.262], [-0.241, 0.262, 11.563]], "sites_fractional": [["O", 0.5151, 0.2475, 0.2554], ["O", 0.7917, 0.3054, 0.4187], ["O", 0.9894, 0.5615, 0.1789], ["O", 0.4928, 0.2664, 0.4958], ["O", 0.793, 0.3469, 0.1645], ["O", 0.926, 0.9165, 0.6767], ["Sn", 0.545, 0.911, 0.3074], ["Sn", 0.9341, 0.2095, 0.4823], ["Sn", 0.3894, 0.772, 0.9347], ["Sn", 0.4514, 0.9807, 0.5682], ["Sn", 0.2572, 0.2982, 0.8616], ["Si", 0.4593, 0.21, 0.3743], ["Sn", 0.9418, 0.757, 0.5848], ["O", 0.7086, 0.1214, 0.2844], ["O", 0.968, 0.0558, 0.1433], ["O", 0.0353, 0.6228, 0.9535], ["Sn", 0.8622, 0.4683, 0.4758], ["O", 0.5758, 0.6934, 0.7158], ["O", 0.1435, 0.1941, 0.7762], ["Sn", 0.6795, 0.2961, 0.2741], ["O", 0.258, 0.0808, 0.1571], ["O", 0.2513, 0.4866, 0.4201], ["Sn", 0.263, 0.045, 0.3245], ["Si", 0.0806, 0.8134, 0.3901], ["O", 0.0708, 0.7074, 0.7151], ["O", 0.7081, 0.8652, 0.8089], ["O", 0.0183, 0.7892, 0.11], ["O", 0.7919, 0.6348, 0.7909], ["O", 0.0073, 0.3578, 0.4031], ["O", 0.5559, 0.757, 0.2388], ["Sn", 0.5757, 0.595, 0.3046], ["Sn", 0.6192, 0.9212, 0.9637], ["O", 0.0462, 0.1081, 0.5791], ["Sn", 0.5071, 0.1746, 0.7835], ["O", 0.7678, 0.9038, 0.0531], ["O", 0.7857, 0.0767, 0.5157], ["O", 0.9442, 0.7928, 0.406], ["O", 0.3838, 0.6012, 0.9863], ["Sn", 0.4611, 0.6918, 0.5847], ["O", 0.4854, 0.0615, 0.3984], ["O", 0.2786, 0.0189, 0.4986], ["O", 0.3971, 0.5895, 0.2359], ["O", 0.5565, 0.6035, 0.4746], ["Sn", 0.791, 0.3103, 0.7166], ["O", 0.3138, 0.8432, 0.072], ["O", 0.1767, 0.9717, 0.7204], ["O", 0.3864, 0.8427, 0.6664], ["Si", 0.0543, 0.6494, 0.0901], ["O", 0.2878, 0.6563, 0.5913], ["O", 0.2017, 0.3774, 0.1961], ["Si", 0.7715, 0.0346, 0.3809], ["O", 0.1896, 0.4551, 0.7352], ["O", 0.6178, 0.0928, 0.897], ["Sn", 0.7591, 0.9839, 0.6707], ["O", 0.218, 0.2944, 0.5458], ["O", 0.5933, 0.0333, 0.6561], ["O", 0.7622, 0.7913, 0.6145], ["O", 0.3586, 0.8897, 0.2993], ["O", 0.1114, 0.835, 0.5267], ["O", 0.0184, 0.9867, 0.9121], ["Sn", 0.3739, 0.025, 0.0537], ["O", 0.508, 0.8406, 0.4816], ["O", 0.8485, 0.404, 0.8443], ["O", 0.9489, 0.5839, 0.561], ["O", 0.4609, 0.401, 0.0712], ["O", 0.6407, 0.485, 0.8851], ["Sn", 0.5488, 0.541, 0.0094], ["Sn", 0.1463, 0.5857, 0.8391], ["Sn", 0.2148, 0.8047, 0.6684], ["Sn", 0.5715, 0.4143, 0.543], ["O", 0.3582, 0.1647, 0.9405], ["O", 0.1705, 0.7249, 0.3328], ["Si", 0.0181, 0.0612, 0.271], ["Sn", 0.2748, 0.4668, 0.5879], ["O", 0.4436, 0.4936, 0.6238], ["Sn", 0.1772, 0.3428, 0.3603], ["O", 0.3938, 0.3161, 0.7679], ["Sn", 0.8254, 0.5187, 0.1711], ["O", 0.8156, 0.572, 0.0065], ["O", 0.3185, 0.215, 0.3543], ["O", 0.1022, 0.9421, 0.3129], ["Si", 0.777, 0.5221, 0.8844], ["O", 0.2135, 0.437, 0.9561], ["O", 0.6217, 0.283, 0.6984], ["Sn", 0.9307, 0.9272, 0.0378], ["O", 0.2582, 0.7257, 0.8306], ["O", 0.7306, 0.4547, 0.596], ["O", 0.5313, 0.98, 0.129], ["O", 0.1964, 0.6326, 0.118], ["O", 0.5966, 0.4244, 0.3643], ["O", 0.5627, 0.7409, 0.9678], ["Sn", 0.2193, 0.1318, 0.6255], ["O", 0.9205, 0.3259, 0.6096], ["O", 0.3865, 0.1006, 0.6782], ["O", 0.7871, 0.5604, 0.3349], ["Sn", 0.2967, 0.7409, 0.2225], ["Sn", 0.3099, 0.4754, 0.1122], ["Si", 0.7044, 0.7387, 0.7351], ["O", 0.7115, 0.9091, 0.3697], ["O", 0.106, 0.1608, 0.3181], ["O", 0.4396, 0.941, 0.9087], ["O", 0.8457, 0.1277, 0.746], ["O", 0.6447, 0.5498, 0.1546], ["O", 0.914, 0.0645, 0.3623], ["Sn", 0.0178, 0.0495, 0.7531]]}, "run_times": ["r²SCAN and HSE06 on the channel's crystal in our DFT code (4 atoms): 11 s on 16 vCPUs (Intel Xeon).", "melt, quench and vibrations of the glass with PET-MAD, 6 runs (105 atoms): 2,353 to 2,868 s each on 4 vCPUs (AMD EPYC).", "r²SCAN relaxation of the glass in our DFT code, 6 runs (105 atoms): 140 to 431 s each on 16 vCPUs (AMD EPYC, Intel Xeon).", "levels of the glass in our DFT code, once with HSE06 and twice with dielectric-dependent PBE0, 6 runs (105 atoms): 284 to 977 s each on 16 vCPUs (AMD EPYC, Intel Xeon).", "melt and quench of the insulator on the channel with PET-MAD, 10 runs (297 atoms): 939 to 1,932 s each on 16 vCPUs (AMD EPYC).", "r²SCAN relaxation of the stack in our DFT code, 10 runs (387 atoms): 397 to 1,516 s each on 16 vCPUs (Intel Xeon)."]}